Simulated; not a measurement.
{"formula": "ZnSeBr", "space_group": "P2/m", "property": "electric field gradients and quadrupole couplings", "method": {"name": "r²SCAN+rVV10", "program": "dft", "known_error": "In our tests on 74 crystals, 83 quadrupole couplings of various elements lay typically 10% from the measured ones, and within 25% four times in five, though small ones can be far off."}, "notes": ["The gradients are for atoms at rest. Vzz is the tensor's principal value of largest size. A coupling is the size of eQVzz/h, for the isotope's tabulated quadrupole moment Q (Stone, IAEA, INDC(NDS)-0833, 2021).", "The remaining notes are on the crystal's structure and ground state.", "The gap in r²SCAN+rVV10 is typically 20 to 30% too narrow, by our tests."], "values": {"sites": {"Zn": {"Vzz_1e21_V_per_m2": 4.31, "asymmetry": 0.5, "isotope": "67Zn", "quadrupole_coupling_size_MHz": 12.7, "highest_NQR_line_MHz": 3.65}, "Se": {"Vzz_1e21_V_per_m2": 50.1, "asymmetry": 0.3}, "Br": {"Vzz_1e21_V_per_m2": -24.3, "asymmetry": 0.09, "Vzz_axis": "along b", "isotope": "79Br", "quadrupole_coupling_size_MHz": 181, "highest_NQR_line_MHz": 90.7}}}, "structure": {"cell": {"a": 6, "b": 3.92, "c": 6.846, "beta": 103.63}, "sites": [["Zn", "2m", 0.1095, 0, 0.3018], ["Se", "2n", 0.185, 0.5, 0.1147], ["Br", "2m", 0.2919, 0, 0.6604]], "relaxed_in": "r²SCAN+rVV10", "starting_structure": "a calculated one from the Alexandria database"}, "ground_state": {"method": "r²SCAN+rVV10", "program": "dft", "energy_above_hull_meV_per_atom": 47, "magnetic_order": "none"}, "notes_on_the_results": {"notes": ["By Löwdin's projections, Br's p orbital along the axis of Vzz holds 1.97 electrons, and the two across it 1.82 each on average. These counts move charge from anions to cations, so they compare only between sites with like neighbours, and to about 0.03 electron. In our tests an imbalance of under 0.2 electron followed the gradient poorly.", "The remaining notes are on the crystal's structure and ground state.", "The crystal's relaxation began in space group P-1 with 6 atoms in the primitive cell, and ended within 0.03 Å of the higher symmetry of space group P2/m."]}, "run_times": {"this_property": ["r²SCAN+rVV10 single point with electric field gradients (6 atoms, 280 k-points): 10 s on 16 vCPUs (Intel Xeon).", "r²SCAN+rVV10 single point (6 atoms, 280 k-points): 12 s on 16 vCPUs (Intel Xeon).", "Together these used 5.9 vCPU-minutes."]}}